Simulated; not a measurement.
{"subject": "A step of wet etching: the Si–O bond of Si(OSiH₃)F₂–OSiH₃, attacked in water by F⁻, with 4 further water molecules", "context": "The cluster is a free molecule that stands for one site of SiO₂, with no lattice to hold it. The etchant is met in ammonium fluoride and buffered HF. Clusters and etchants are crossed systematically, so this needn't be a workable etch, and one step's rate isn't a film's etch rate.", "cluster_smiles": "F[Si:1](F)(O[SiH3])[O:2][SiH3]", "etchant_smiles": "[F-:3]", "numbered_atoms": "1 is the centre, 2 leaves it, and 3 or an atom like it attacks. Protons on N, O, S and halogens are free to move, so the names are of the starting forms.", "total_charge": -1, "method": {"search": "A learned potential (OrbMol-v2), with a correction for the solvent that we fitted to DFT, searched at random for the complexes, intermediates and saddles, with protons passing directly or by way of the other molecules. It kept only paths on which the named etchant breaks the named bond, though a water may bind the centre too, and which leave the cluster's other bonds whole. So an attack by another of the molecules, on another bond or on a capping group may be faster. Most of that search ran on a quicker network that we taught to copy the potential, which then refined the lowest. All structures are closed shells, so no path by way of radicals, or of the solid's own electrons and holes, was searched.", "structures_and_vibrations": "B3LYP-D4 in PySCF, in a C-PCM continuum of water with SMD's radii (but at least 2 Å for metals), then converged the lowest candidates, followed each saddle downhill to both its ends by relaxations in short steps, and gave the vibrations, by differences of its forces. Its basis is def2-SVP on H to F, and def2-TZVP on heavier atoms without the main groups' f functions, with diffuse functions on N, chalcogens and halogens. Every structure, vibration and energy here is from DFT or beyond. ", "energies": "Final energies are single points by PySCF, in the def2-TZVPD basis with density fitting, in SMD's continuum of water at 25 °C, with SMD18's radii for Br and I and at least 2 Å for each metal. Elements past Kr have def2's scalar-relativistic core potentials, and there is no other relativity, no spin–orbit coupling and no counterpoise correction. The second continuum is C-PCM, with 1.2 times the van der Waals radii (1.32 Å for H, and at least 2.4 Å for metals) and no surface tensions. The values in a vacuum are on the same structures. There most ions with two or more negative charges don't bind their last electrons, which only the basis holds in. CCSD(T) is a composite estimate of its basis limit in a vacuum, with ωB97M-V's solvation energy added: Hartree–Fock in quadruple zeta, MP2's correlation extrapolated from triple and quadruple zeta (both by PySCF), and Psi4's DLPNO-CCSD(T) less its local MP2 in triple zeta, with its normal cut-offs, but for a tight one on pairs and looser ones on triples. The bases are jun-cc-pV(n+d)Z for H, B to F and Al to Cl, cc-pwCVnZ for the d block, and aug-cc-pwCVnZ less its highest diffuse shell for the heavier p block, with core potentials from Cu on. The d block's outer cores and the heavier p block's d shells are correlated, and other cores are frozen. On 14 small reactions of ours, the local approximation was 0.014 eV (0.6% of their mean size) from canonical CCSD(T) on average, and at most 0.04 eV (3%), and bound every complex a little too weakly.", "charges_and_bond_orders": "Charges, Wiberg's bond orders (both in intrinsic atomic orbitals) and frontier levels are ωB97M-V's in SMD. Atoms are numbered by their lines in that point's own structure, and angles are in degrees.", "free_energies": "A free energy adds to each method's energy the zero-point and thermal terms of a rigid rotor and harmonic oscillator, with Grimme's free-rotor entropy for soft modes, at 1 mol/L. Each state is the lowest arrangement that was found for it, with no symmetry number or entropy of conformers, so values are for one bond. Changes of conformer and of hydrogen bonds, the moves of protons away from an intermediate's centre or within the reactants' and products' complexes, and a metal's uptake of water are all taken to be fast.", "barriers_and_rates": "The barrier is the largest rise in free energy along the path, from the separate reactants, their complex, or any intermediate that is reached before that rise's top. B3LYP-D4, with estimated thermal terms, judges which minima off the path are so reached. But where such a minimum seemed deep enough to raise the barrier, and its way in lay within about 30 kJ/mol of that top, ωB97M-V at 25 °C settles it for all methods. Every method's barrier is along the path that is lowest by ωB97M-V, which needn't be its own lowest. Rates are Eyring's, with no tunnelling or recrossing. The continuum is that of pure water at 25 °C at every temperature, which is a rough stand-in for a hot or concentrated bath, and its own entropy is counted in the energy. Bringing molecules together costs a gas's entropy here, so a barrier from the separate reactants probably grows too fast with temperature, by roughly 15 kJ/mol in 100 K, and these rates give no reliable activation energy."}, "known_errors": "These calculations missed their check against measurements, in every method. On 31 measured rates of molecules in water, ωB97M-V's barriers are 13 kJ/mol (17%) off on average, which is over a hundredfold in rate. It orders 49 of 53 clearly different pairs of molecules' rates rightly, but its differences are about as far off as the measured ones are large. Against 19 etch rates of Si, Ge and their compounds, each taken as one site's barrier, it's 27 kJ/mol (30%) off, and orders only 16 of 21 clear pairs rightly, so it doesn't predict selectivities. Its 22 activation energies are 30 kJ/mol (51%) too low on average. No molecule tested an oxidation, fluoride's attack on Si, or any bond of Si or Ge but Si–O, and nothing tested HfO₂, ZrO₂, a low-k film or any III–V compound but AlN. For Si–O bonds, ωB97M-V's barriers are 13 kJ/mol (19%) too high on average for four methylsiloxanes with H₃O⁺ and OH⁻, but 30 (30%) too low against six etch rates of silica. In our own tests, three new searches in place of the one, with an earlier and less thorough way of following them up, moved 102 barriers by 4 kJ/mol (6%) on average, 13 of them by over 10, and by at most 26. Converging and vibrating the structures again in a triple-zeta basis on every atom moved 21 smaller cases' barriers by 1.2 kJ/mol (1.4%) on average, and by at most 4. The forces leave out the grid's response. Adding it, on a finer grid, moved 34 structures' free energies by 0.3 kJ/mol on average (0.4% of a typical barrier), and by at most 3.", "separate_reactants": {"about": "The zero of every level is the cluster alone at 1 mol/L, and the etchant together with its waters at 1 mol/L, each in the continuum. The etchant's waters are arranged as in a further search, for forms with fewer hydrogen bonds, whose softer vibrations lower the free energy. ", "cluster": {"centre": "Si2", "centre's_charge": 2.09, "centre's_neighbours": [{"atoms": "Si2–O6", "group": "O(Si), which leaves", "length_ang": 1.59, "bond_order": 0.78, "charge": -1.02, "hydrogen_bonds_accepted": 0}, {"atoms": "Si2–F1", "group": "F", "length_ang": 1.597, "bond_order": 0.64, "charge": -0.58, "hydrogen_bonds_accepted": 0, "angle_from_the_leaving_atom": 109}, {"atoms": "Si2–F3", "group": "F", "length_ang": 1.596, "bond_order": 0.64, "charge": -0.58, "hydrogen_bonds_accepted": 0, "angle_from_the_leaving_atom": 109}, {"atoms": "Si2–O4", "group": "O(Si)", "length_ang": 1.589, "bond_order": 0.78, "charge": -1.02, "hydrogen_bonds_accepted": 0, "angle_from_the_leaving_atom": 115}], "highest_filled_eV": -11.351, "lowest_empty_eV": 0.655, "imaginary_modes_counted_as_real_per_cm": ["36i"]}, "etchant_with_its_waters": {"molecules": "F⁻ + 4 H₂O", "highest_filled_eV": -11.175, "imaginary_modes_counted_as_real_per_cm": ["52i", "10i"]}}, "mechanism": "associative: the centre takes a new group, and the bond breaks afterwards", "lowest_path_found": [{"point": "the reactants' complex", "molecules": "Si₃H₆O₂F₂ + F⁻ + 4 H₂O", "free_energy_at_25_C_kJ_per_mol": {"ωB97M-V": 30.8, "PBE0-D3(BJ)": 39.7, "r²SCAN-D4": 27.7, "LC-ωPBE-D3(BJ)": 40.3, "ωB97M-V in C-PCM": 34.9}, "energy_without_thermal_terms_by_ωB97M-V_kJ_per_mol": -53.0, "centre": "Si2", "centre's_charge": 2.04, "centre's_neighbours": [{"atoms": "Si2–O6", "group": "O(Si), which leaves", "length_ang": 1.601, "bond_order": 0.76, "charge": -1.01, "hydrogen_bonds_accepted": 0}, {"atoms": "Si2–F1", "group": "F", "length_ang": 1.598, "bond_order": 0.64, "charge": -0.57, "hydrogen_bonds_accepted": 0, "angle_from_the_leaving_atom": 114}, {"atoms": "Si2–F3", "group": "F", "length_ang": 1.613, "bond_order": 0.61, "charge": -0.59, "hydrogen_bonds_accepted": 0, "angle_from_the_leaving_atom": 104}, {"atoms": "Si2–O4", "group": "O(Si)", "length_ang": 1.602, "bond_order": 0.77, "charge": -1.01, "hydrogen_bonds_accepted": 0, "angle_from_the_leaving_atom": 118}]}, {"point": "saddle 1", "what": "Between the two ends of its descents, Si2–F8 forms.", "unstable_mode_per_cm": "145i", "that_mode_mostly_changes": ["Si2–F8"], "free_energy_at_25_C_kJ_per_mol": {"ωB97M-V": 30.9, "PBE0-D3(BJ)": 41.1, "r²SCAN-D4": 29.2, "LC-ωPBE-D3(BJ)": 41.3, "ωB97M-V in C-PCM": 34.9}, "energy_without_thermal_terms_by_ωB97M-V_kJ_per_mol": -55.2, "centre": "Si2", "centre's_charge": 2.03, "centre's_neighbours": [{"atoms": "Si2–O6", "group": "O(Si), which leaves", "length_ang": 1.61, "bond_order": 0.75, "charge": -1.01, "hydrogen_bonds_accepted": 0}, {"atoms": "Si2–F1", "group": "F", "length_ang": 1.602, "bond_order": 0.63, "charge": -0.57, "hydrogen_bonds_accepted": 0, "angle_from_the_leaving_atom": 116}, {"atoms": "Si2–F3", "group": "F", "length_ang": 1.626, "bond_order": 0.59, "charge": -0.6, "hydrogen_bonds_accepted": 0, "angle_from_the_leaving_atom": 101}, {"atoms": "Si2–O4", "group": "O(Si)", "length_ang": 1.609, "bond_order": 0.75, "charge": -1.01, "hydrogen_bonds_accepted": 0, "angle_from_the_leaving_atom": 120}, {"atoms": "Si2–F8", "group": "F", "length_ang": 2.351, "bond_order": 0.15, "charge": -0.63, "hydrogen_bonds_accepted": 3, "angle_from_the_leaving_atom": 81}]}, {"point": "intermediate 1", "what": "an adduct", "molecules": "Si₃H₆O₂F₃⁻ + 4 H₂O", "free_energy_at_25_C_kJ_per_mol": {"ωB97M-V": 4.9, "PBE0-D3(BJ)": 11.9, "r²SCAN-D4": 0.9, "LC-ωPBE-D3(BJ)": 14.7, "ωB97M-V in C-PCM": -0.2}, "energy_without_thermal_terms_by_ωB97M-V_kJ_per_mol": -91.4, "centre": "Si2", "centre's_charge": 1.99, "centre's_neighbours": [{"atoms": "Si2–O6", "group": "O(Si), which leaves", "length_ang": 1.668, "bond_order": 0.66, "charge": -1.01, "hydrogen_bonds_accepted": 1}, {"atoms": "Si2–F1", "group": "F", "length_ang": 1.641, "bond_order": 0.6, "charge": -0.6, "hydrogen_bonds_accepted": 0, "angle_from_the_leaving_atom": 120}, {"atoms": "Si2–F3", "group": "F", "length_ang": 1.729, "bond_order": 0.47, "charge": -0.63, "hydrogen_bonds_accepted": 0, "angle_from_the_leaving_atom": 90}, {"atoms": "Si2–O4", "group": "O(Si)", "length_ang": 1.668, "bond_order": 0.67, "charge": -1.01, "hydrogen_bonds_accepted": 1, "angle_from_the_leaving_atom": 121}, {"atoms": "Si2–F8", "group": "F", "length_ang": 1.686, "bond_order": 0.52, "charge": -0.64, "hydrogen_bonds_accepted": 0, "angle_from_the_leaving_atom": 91}]}, {"point": "saddle 2", "what": "Between the two ends of its descents, Si2–O12 forms.", "unstable_mode_per_cm": "68i", "that_mode_mostly_changes": ["Si2–O12"], "free_energy_at_25_C_kJ_per_mol": {"ωB97M-V": 25.9, "PBE0-D3(BJ)": 37.5, "r²SCAN-D4": 24.2, "LC-ωPBE-D3(BJ)": 38.6, "ωB97M-V in C-PCM": 22.8}, "energy_without_thermal_terms_by_ωB97M-V_kJ_per_mol": -64.9, "centre": "Si2", "centre's_charge": 1.97, "centre's_neighbours": [{"atoms": "Si2–O6", "group": "O(Si), which leaves", "length_ang": 1.703, "bond_order": 0.61, "charge": -1.0, "hydrogen_bonds_accepted": 1}, {"atoms": "Si2–F1", "group": "F", "length_ang": 1.66, "bond_order": 0.57, "charge": -0.61, "hydrogen_bonds_accepted": 0, "angle_from_the_leaving_atom": 151}, {"atoms": "Si2–F3", "group": "F", "length_ang": 1.693, "bond_order": 0.52, "charge": -0.62, "hydrogen_bonds_accepted": 0, "angle_from_the_leaving_atom": 89}, {"atoms": "Si2–O4", "group": "O(Si)", "length_ang": 1.657, "bond_order": 0.66, "charge": -1.03, "hydrogen_bonds_accepted": 0, "angle_from_the_leaving_atom": 106}, {"atoms": "Si2–F8", "group": "F", "length_ang": 1.7, "bond_order": 0.51, "charge": -0.6, "hydrogen_bonds_accepted": 1, "angle_from_the_leaving_atom": 88}, {"atoms": "Si2–O12", "group": "OH₂", "length_ang": 2.911, "bond_order": 0.07, "charge": -0.8, "hydrogen_bonds_accepted": 0, "angle_from_the_leaving_atom": 77}]}, {"point": "intermediate 2", "what": "an adduct", "molecules": "Si₃H₈O₃F₃⁻ + 3 H₂O", "free_energy_at_25_C_kJ_per_mol": {"ωB97M-V": 16.0, "PBE0-D3(BJ)": 28.2, "r²SCAN-D4": 13.3, "LC-ωPBE-D3(BJ)": 25.3, "ωB97M-V in C-PCM": 11.1}, "energy_without_thermal_terms_by_ωB97M-V_kJ_per_mol": -81.7, "centre": "Si2", "centre's_charge": 1.93, "centre's_neighbours": [{"atoms": "Si2–O6", "group": "O(Si), which leaves", "length_ang": 1.76, "bond_order": 0.53, "charge": -1.01, "hydrogen_bonds_accepted": 1}, {"atoms": "Si2–F1", "group": "F", "length_ang": 1.698, "bond_order": 0.51, "charge": -0.65, "hydrogen_bonds_accepted": 0, "angle_from_the_leaving_atom": 93}, {"atoms": "Si2–F3", "group": "F", "length_ang": 1.715, "bond_order": 0.5, "charge": -0.64, "hydrogen_bonds_accepted": 0, "angle_from_the_leaving_atom": 176}, {"atoms": "Si2–O4", "group": "O(Si)", "length_ang": 1.73, "bond_order": 0.55, "charge": -1.03, "hydrogen_bonds_accepted": 0, "angle_from_the_leaving_atom": 90}, {"atoms": "Si2–F8", "group": "F", "length_ang": 1.697, "bond_order": 0.51, "charge": -0.65, "hydrogen_bonds_accepted": 0, "angle_from_the_leaving_atom": 89}, {"atoms": "Si2–O12", "group": "OH₂", "length_ang": 1.925, "bond_order": 0.38, "charge": -0.71, "hydrogen_bonds_accepted": 0, "angle_from_the_leaving_atom": 90}]}, {"point": "saddle 3", "what": "Between the two ends of its descents, H20 moves from O12 to O9, H23 moves from O11 to O6 and H24 moves from O9 to O11.", "unstable_mode_per_cm": "766i", "that_mode_mostly_changes": ["O11–H24", "O9–H24"], "free_energy_at_25_C_kJ_per_mol": {"ωB97M-V": 54.7, "PBE0-D3(BJ)": 57.6, "r²SCAN-D4": 36.6, "LC-ωPBE-D3(BJ)": 59.6, "ωB97M-V in C-PCM": 51.2}, "energy_without_thermal_terms_by_ωB97M-V_kJ_per_mol": -39.9, "centre": "Si2", "centre's_charge": 1.91, "centre's_neighbours": [{"atoms": "Si2–O6", "group": "O(Si), which leaves", "length_ang": 1.799, "bond_order": 0.49, "charge": -0.99, "hydrogen_bonds_accepted": 1}, {"atoms": "Si2–F1", "group": "F", "length_ang": 1.723, "bond_order": 0.49, "charge": -0.65, "hydrogen_bonds_accepted": 0, "angle_from_the_leaving_atom": 178}, {"atoms": "Si2–F3", "group": "F", "length_ang": 1.731, "bond_order": 0.47, "charge": -0.61, "hydrogen_bonds_accepted": 1, "angle_from_the_leaving_atom": 90}, {"atoms": "Si2–O4", "group": "O(Si)", "length_ang": 1.747, "bond_order": 0.54, "charge": -1.03, "hydrogen_bonds_accepted": 0, "angle_from_the_leaving_atom": 89}, {"atoms": "Si2–F8", "group": "F", "length_ang": 1.716, "bond_order": 0.5, "charge": -0.65, "hydrogen_bonds_accepted": 0, "angle_from_the_leaving_atom": 90}, {"atoms": "Si2–O12", "group": "OH", "length_ang": 1.796, "bond_order": 0.51, "charge": -0.85, "hydrogen_bonds_accepted": 1, "angle_from_the_leaving_atom": 92}], "other_changing_bonds": [{"atoms": "O6–H23", "length_ang": 1.561, "bond_order": 0.16}, {"atoms": "O9–H20", "length_ang": 1.067, "bond_order": 0.59}, {"atoms": "O9–H24", "length_ang": 1.208, "bond_order": 0.42}, {"atoms": "O11–H23", "length_ang": 1.022, "bond_order": 0.67}, {"atoms": "O11–H24", "length_ang": 1.214, "bond_order": 0.42}, {"atoms": "O12–H20", "length_ang": 1.424, "bond_order": 0.25}]}, {"point": "intermediate 3", "what": "an adduct", "molecules": "Si₃H₈O₃F₃⁻ + 3 H₂O", "free_energy_at_25_C_kJ_per_mol": {"ωB97M-V": 39.8, "PBE0-D3(BJ)": 50.1, "r²SCAN-D4": 35.0, "LC-ωPBE-D3(BJ)": 49.1, "ωB97M-V in C-PCM": 32.6}, "energy_without_thermal_terms_by_ωB97M-V_kJ_per_mol": -59.7, "note": "It's the same molecule as intermediate 4, but for its conformer and any protons away from the centre, with a like group named as the one that leaves. So no saddle need be crossed between them.", "centre": "Si2", "centre's_charge": 1.93, "centre's_neighbours": [{"atoms": "Si2–O6", "group": "OH(Si), which leaves", "length_ang": 1.949, "bond_order": 0.35, "charge": -0.84, "hydrogen_bonds_accepted": 0}, {"atoms": "Si2–F1", "group": "F", "length_ang": 1.694, "bond_order": 0.52, "charge": -0.64, "hydrogen_bonds_accepted": 0, "angle_from_the_leaving_atom": 177}, {"atoms": "Si2–F3", "group": "F", "length_ang": 1.711, "bond_order": 0.49, "charge": -0.61, "hydrogen_bonds_accepted": 1, "angle_from_the_leaving_atom": 87}, {"atoms": "Si2–O4", "group": "O(Si)", "length_ang": 1.732, "bond_order": 0.55, "charge": -1.03, "hydrogen_bonds_accepted": 0, "angle_from_the_leaving_atom": 84}, {"atoms": "Si2–F8", "group": "F", "length_ang": 1.705, "bond_order": 0.51, "charge": -0.65, "hydrogen_bonds_accepted": 0, "angle_from_the_leaving_atom": 86}, {"atoms": "Si2–O12", "group": "OH", "length_ang": 1.747, "bond_order": 0.57, "charge": -0.9, "hydrogen_bonds_accepted": 1, "angle_from_the_leaving_atom": 89}]}, {"point": "saddle 4", "what": "Between the two ends of its descents, Si2–O6 breaks.", "unstable_mode_per_cm": "48i", "that_mode_mostly_changes": ["Si2–O6"], "free_energy_at_25_C_kJ_per_mol": {"ωB97M-V": 39.4, "PBE0-D3(BJ)": 51.0, "r²SCAN-D4": 35.2, "LC-ωPBE-D3(BJ)": 53.4, "ωB97M-V in C-PCM": 33.4}, "energy_without_thermal_terms_by_ωB97M-V_kJ_per_mol": -56.1, "note": "By ωB97M-V, with the thermal terms, it lies under a neighbouring minimum, and so is no barrier from that side.", "centre": "Si2", "centre's_charge": 1.96, "centre's_neighbours": [{"atoms": "Si2–O6", "group": "OH(Si), which leaves", "length_ang": 2.486, "bond_order": 0.14, "charge": -0.88, "hydrogen_bonds_accepted": 0}, {"atoms": "Si2–F1", "group": "F", "length_ang": 1.694, "bond_order": 0.51, "charge": -0.6, "hydrogen_bonds_accepted": 1, "angle_from_the_leaving_atom": 82}, {"atoms": "Si2–F3", "group": "F", "length_ang": 1.689, "bond_order": 0.52, "charge": -0.62, "hydrogen_bonds_accepted": 0, "angle_from_the_leaving_atom": 79}, {"atoms": "Si2–O4", "group": "O(Si)", "length_ang": 1.677, "bond_order": 0.64, "charge": -1.03, "hydrogen_bonds_accepted": 0, "angle_from_the_leaving_atom": 176}, {"atoms": "Si2–F8", "group": "F", "length_ang": 1.671, "bond_order": 0.55, "charge": -0.62, "hydrogen_bonds_accepted": 0, "angle_from_the_leaving_atom": 79}, {"atoms": "Si2–O12", "group": "OH", "length_ang": 1.718, "bond_order": 0.61, "charge": -0.88, "hydrogen_bonds_accepted": 1, "angle_from_the_leaving_atom": 82}]}, {"point": "the products' complex", "molecules": "Si₂H₄O₂F₃⁻ + SiH₄O + 3 H₂O", "free_energy_at_25_C_kJ_per_mol": {"ωB97M-V": 14.0, "PBE0-D3(BJ)": 17.9, "r²SCAN-D4": 8.6, "LC-ωPBE-D3(BJ)": 22.8, "ωB97M-V in C-PCM": 8.9}, "energy_without_thermal_terms_by_ωB97M-V_kJ_per_mol": -81.0, "centre": "Si2", "centre's_charge": 1.99, "centre's_neighbours": [{"atoms": "Si2–O6", "group": "OH(Si), which leaves", "length_ang": 3.743, "bond_order": 0, "charge": -0.91, "hydrogen_bonds_accepted": 1}, {"atoms": "Si2–F1", "group": "F", "length_ang": 1.706, "bond_order": 0.5, "charge": -0.65, "hydrogen_bonds_accepted": 0}, {"atoms": "Si2–F3", "group": "F", "length_ang": 1.731, "bond_order": 0.47, "charge": -0.62, "hydrogen_bonds_accepted": 1}, {"atoms": "Si2–O4", "group": "O(Si)", "length_ang": 1.66, "bond_order": 0.67, "charge": -1.03, "hydrogen_bonds_accepted": 0}, {"atoms": "Si2–F8", "group": "F", "length_ang": 1.641, "bond_order": 0.59, "charge": -0.6, "hydrogen_bonds_accepted": 0}, {"atoms": "Si2–O12", "group": "OH", "length_ang": 1.664, "bond_order": 0.71, "charge": -0.9, "hydrogen_bonds_accepted": 1}]}], "barrier": {"at_25_C_kJ_per_mol": {"ωB97M-V": 54.7, "PBE0-D3(BJ)": 57.6, "r²SCAN-D4": 36.6, "LC-ωPBE-D3(BJ)": 59.6, "ωB97M-V in C-PCM": 51.4}, "range_over_the_methods_kJ_per_mol": 23.0, "that_range_as_percent_of_ωB97M-V's_barrier": 42, "by_ωB97M-V_it_runs": "from the separate reactants to saddle 3", "its_parts_by_ωB97M-V_kJ_per_mol": {"energy_in_a_vacuum": -55.6, "the_continuum": 15.6, "zero_point_energy": 10.9, "thermal_enthalpy": -15.7, "minus_T_times_entropy": 99.4}, "the_same_rise_by_the_structures'_B3LYP-D4_kJ_per_mol": 67.9}, "rates": [{"celsius": 25, "barrier_by_ωB97M-V_kJ_per_mol": 54.7, "log10_of_the_rate_per_second_with_1_mol_per_L_of_etchant": {"ωB97M-V": 3.2, "PBE0-D3(BJ)": 2.7, "r²SCAN-D4": 6.4, "LC-ωPBE-D3(BJ)": 2.3, "ωB97M-V in C-PCM": 3.8}, "log10_of_the_dilute_rate_constant_from_the_separate_reactants_by_ωB97M-V_L_per_mol_s": 3.2}, {"celsius": 80, "barrier_by_ωB97M-V_kJ_per_mol": 71.0, "log10_of_the_rate_per_second_with_1_mol_per_L_of_etchant": {"ωB97M-V": 2.4, "PBE0-D3(BJ)": 1.9, "r²SCAN-D4": 5.0, "LC-ωPBE-D3(BJ)": 1.6, "ωB97M-V in C-PCM": 2.9}}], "another_path": {"mechanism": "associative: the centre takes a new group, and the bond breaks afterwards", "points": ["the reactants' complex", "saddle 1", "intermediate 1", "saddle 2", "intermediate 2", {"point": "saddle 5", "what": "Between the two ends of its descents, H19 moves from O11 to O4 and H20 moves from O12 to O11.", "unstable_mode_per_cm": "509i", "that_mode_mostly_changes": ["O4–H19", "O11–H19"], "free_energy_at_25_C_kJ_per_mol": {"ωB97M-V": 55.2, "PBE0-D3(BJ)": 60.5, "r²SCAN-D4": 42.5, "LC-ωPBE-D3(BJ)": 61.0, "ωB97M-V in C-PCM": 49.8}, "energy_without_thermal_terms_by_ωB97M-V_kJ_per_mol": -37.6, "centre": "Si2", "centre's_charge": 1.91, "centre's_neighbours": [{"atoms": "Si2–O6", "group": "O(Si), which leaves", "length_ang": 1.735, "bond_order": 0.56, "charge": -1.04, "hydrogen_bonds_accepted": 0}, {"atoms": "Si2–F1", "group": "F", "length_ang": 1.713, "bond_order": 0.49, "charge": -0.63, "hydrogen_bonds_accepted": 0, "angle_from_the_leaving_atom": 90}, {"atoms": "Si2–F3", "group": "F", "length_ang": 1.704, "bond_order": 0.51, "charge": -0.65, "hydrogen_bonds_accepted": 0, "angle_from_the_leaving_atom": 93}, {"atoms": "Si2–O4", "group": "O(Si)", "length_ang": 1.859, "bond_order": 0.43, "charge": -0.93, "hydrogen_bonds_accepted": 1, "angle_from_the_leaving_atom": 91}, {"atoms": "Si2–F8", "group": "F", "length_ang": 1.752, "bond_order": 0.46, "charge": -0.62, "hydrogen_bonds_accepted": 1, "angle_from_the_leaving_atom": 178}, {"atoms": "Si2–O12", "group": "OH", "length_ang": 1.769, "bond_order": 0.55, "charge": -0.89, "hydrogen_bonds_accepted": 1, "angle_from_the_leaving_atom": 92}], "other_changing_bonds": [{"atoms": "O4–H19", "length_ang": 1.252, "bond_order": 0.37}, {"atoms": "O11–H19", "length_ang": 1.165, "bond_order": 0.46}, {"atoms": "O12–H20", "length_ang": 1.664, "bond_order": 0.13}]}, {"point": "intermediate 4", "what": "an adduct", "molecules": "Si₃H₈O₃F₃⁻ + 3 H₂O", "free_energy_at_25_C_kJ_per_mol": {"ωB97M-V": 40.5, "PBE0-D3(BJ)": 51.1, "r²SCAN-D4": 34.9, "LC-ωPBE-D3(BJ)": 49.8, "ωB97M-V in C-PCM": 35.5}, "energy_without_thermal_terms_by_ωB97M-V_kJ_per_mol": -62.7, "note": "It's the same molecule as intermediate 3, but for its conformer and any protons away from the centre, with a like group named as the one that leaves. So no saddle need be crossed between them.", "centre": "Si2", "centre's_charge": 1.93, "centre's_neighbours": [{"atoms": "Si2–O6", "group": "O(Si), which leaves", "length_ang": 1.756, "bond_order": 0.54, "charge": -1.02, "hydrogen_bonds_accepted": 1}, {"atoms": "Si2–F1", "group": "F", "length_ang": 1.72, "bond_order": 0.48, "charge": -0.62, "hydrogen_bonds_accepted": 0, "angle_from_the_leaving_atom": 90}, {"atoms": "Si2–F3", "group": "F", "length_ang": 1.691, "bond_order": 0.52, "charge": -0.64, "hydrogen_bonds_accepted": 0, "angle_from_the_leaving_atom": 94}, {"atoms": "Si2–O4", "group": "OH(Si)", "length_ang": 1.968, "bond_order": 0.34, "charge": -0.84, "hydrogen_bonds_accepted": 0, "angle_from_the_leaving_atom": 88}, {"atoms": "Si2–F8", "group": "F", "length_ang": 1.695, "bond_order": 0.51, "charge": -0.65, "hydrogen_bonds_accepted": 0, "angle_from_the_leaving_atom": 174}, {"atoms": "Si2–O12", "group": "OH", "length_ang": 1.729, "bond_order": 0.59, "charge": -0.89, "hydrogen_bonds_accepted": 1, "angle_from_the_leaving_atom": 92}]}, "intermediate 3", "saddle 4", "the products' complex"], "barrier_at_25_C_kJ_per_mol": {"ωB97M-V": 55.2, "PBE0-D3(BJ)": 60.5, "r²SCAN-D4": 42.5, "LC-ωPBE-D3(BJ)": 61.0, "ωB97M-V in C-PCM": 50.0}}, "other_minima": [{"point": "intermediate 5", "what": "an adduct", "molecules": "Si₃H₇O₃F₂⁻ + HF + 3 H₂O", "free_energy_at_25_C_kJ_per_mol": {"ωB97M-V": 26.9, "PBE0-D3(BJ)": 29.1, "r²SCAN-D4": 18.8, "LC-ωPBE-D3(BJ)": 32.7, "ωB97M-V in C-PCM": 19.5}, "energy_without_thermal_terms_by_ωB97M-V_kJ_per_mol": -65.6, "centre": "Si2", "centre's_charge": 1.93, "centre's_neighbours": [{"atoms": "Si2–O6", "group": "O(Si), which leaves", "length_ang": 1.667, "bond_order": 0.68, "charge": -1.02, "hydrogen_bonds_accepted": 0}, {"atoms": "Si2–F1", "group": "F", "length_ang": 1.698, "bond_order": 0.5, "charge": -0.65, "hydrogen_bonds_accepted": 0, "angle_from_the_leaving_atom": 91}, {"atoms": "Si2–F3", "group": "F", "length_ang": 1.752, "bond_order": 0.45, "charge": -0.64, "hydrogen_bonds_accepted": 0, "angle_from_the_leaving_atom": 90}, {"atoms": "Si2–O4", "group": "O(Si)", "length_ang": 1.685, "bond_order": 0.64, "charge": -1.01, "hydrogen_bonds_accepted": 1, "angle_from_the_leaving_atom": 119}, {"atoms": "Si2–O12", "group": "OH", "length_ang": 1.672, "bond_order": 0.7, "charge": -0.89, "hydrogen_bonds_accepted": 1, "angle_from_the_leaving_atom": 122}]}], "net_reaction": {"about": "That bond's reaction with the neutral reagent, between separate molecules in the continuum with no explicit water, each at 1 mol/L but for water, which is pure. Against eight measured equilibria, ωB97M-V's net reactions are 28 kJ/mol (109%) too favourable for the four in which HF replaces a borate's OH, and 6 (47%) off on average for the rest. Against the NBS tables (Wagman et al., J. Phys. Chem. Ref. Data 11, Suppl. 2, 1982), ωB97M-V in SMD hydrates a lone HF 14 kJ/mol (43%) too weakly, and a water 4 kJ/mol (16%) too strongly, which by itself makes the side with HF too high.", "smiles": "F + F[Si](F)(O[SiH3])O[SiH3] >> F[Si](F)(F)O[SiH3] + O[SiH3]", "free_energy_at_25_C_kJ_per_mol": {"ωB97M-V": -13.7, "PBE0-D3(BJ)": -11.6, "r²SCAN-D4": -17.3, "LC-ωPBE-D3(BJ)": -9.1, "CCSD(T)": -13.4, "ωB97M-V in C-PCM": -10.6}, "energy_without_thermal_terms_by_ωB97M-V_kJ_per_mol": -11.5}, "other_saddles_or_held_points": {"about": "These are the structures' own B3LYP-D4 energies, with no thermal terms, above the reactants' complex. None is on the paths above.", "list": [{"between": ["intermediate 4", "an adduct"], "is_a_saddle": true, "energy_kJ_per_mol": 6.3, "changing_bonds_ang": ["O–H 1.29", "O–H 1.14"]}, {"between": ["intermediate 3", "an adduct"], "is_a_saddle": true, "energy_kJ_per_mol": 9.2, "changing_bonds_ang": ["O–H 1.22", "O–H 1.19"]}, {"between": ["intermediate 5", "an adduct"], "is_a_saddle": true, "energy_kJ_per_mol": 12.1, "changing_bonds_ang": ["F–H 1.30", "O–H 1.24", "O–H 1.09", "O–H 1.18"]}, {"between": ["the reactants' complex", "an adduct"], "is_a_saddle": true, "energy_kJ_per_mol": 13.0, "changing_bonds_ang": ["Si–O 2.34"]}, {"between": ["intermediate 5", "an adduct"], "is_a_saddle": true, "energy_kJ_per_mol": 32.1, "changing_bonds_ang": ["Si–F 2.14", "F–H 1.14", "O–H 1.57", "O–H 1.21", "O–H 1.02"]}]}, "starts_in_the_search": 9063, "series": ["Si–OSiH₃, with F or OSiH₃ on the centre, in which what changes is the number of OSiH₃ groups on the centre", "Si(OSiH₃)–OSiH₃, with OH or F on the centre, in which what changes is the number of F groups on the centre", "Si(OSiH₃)F₂–OSiH₃ with each etchant"], "structures_ang": {"the separate cluster": ["F 0.261 2.665 0.626", "Si -0.542 1.388 0.104", "F -1.991 1.951 -0.260", "O 0.155 0.840 -1.214", "Si 0.895 -0.224 -2.245", "O -0.681 0.331 1.283", "Si -0.407 -1.057 2.145", "H 0.279 -0.064 -3.579", "H 0.693 -1.600 -1.737", "H 2.336 0.105 -2.293", "H 0.588 -1.880 1.422", "H 0.105 -0.674 3.479", "H -1.691 -1.781 2.269"], "the reactants' complex": ["F -0.907 -2.600 0.314", "Si -0.489 -1.824 1.646", "F -0.621 -3.011 2.730", "O -1.566 -0.740 2.127", "Si -2.041 0.847 2.009", "O 1.061 -1.426 1.697", "Si 2.208 -0.296 1.294", "F -0.331 -0.014 -0.205", "O 0.289 2.415 -0.905", "O 0.771 -1.236 -2.270", "O 1.545 1.328 -3.181", "O -2.505 -0.306 -1.708", "H -2.831 1.075 0.783", "H -2.905 1.084 3.190", "H -0.874 1.751 2.075", "H 1.733 1.069 1.598", "H 3.381 -0.606 2.145", "H 2.592 -0.426 -0.126", "H 0.903 2.761 -0.240", "H 0.049 1.504 -0.580", "H 1.543 -1.730 -1.958", "H 0.382 -0.828 -1.454", "H 1.343 0.392 -2.964", "H 1.160 1.816 -2.419", "H -1.711 -0.196 -1.128", "H -2.178 -0.806 -2.470"], "saddle 1": ["F -1.363 -2.387 0.137", "Si -1.823 -1.145 1.039", "F -3.149 -1.823 1.692", "O -2.474 0.097 0.249", "Si -2.125 1.529 -0.510", "O -0.936 -0.876 2.355", "Si 0.369 -0.032 2.929", "F 0.113 -0.307 0.001", "O 0.062 -1.042 -2.573", "O 1.828 1.666 -0.357", "O 1.685 1.204 -3.139", "O 2.052 -2.167 0.000", "H -3.420 2.239 -0.635", "H -1.199 2.344 0.303", "H -1.573 1.290 -1.859", "H 0.314 1.378 2.489", "H 1.637 -0.665 2.507", "H 0.266 -0.091 4.406", "H -0.839 -0.913 -2.904", "H 0.017 -0.791 -1.618", "H 1.186 0.935 -0.169", "H 2.673 1.351 -0.004", "H 1.813 1.456 -2.197", "H 1.112 0.409 -3.073", "H 2.439 -2.170 0.887", "H 1.337 -1.490 0.046"], "intermediate 1": ["F -3.224 1.094 0.104", "Si -1.607 0.816 0.104", "F -1.377 2.523 0.258", "O -0.767 0.820 -1.336", "Si 0.024 2.024 -2.157", "O -0.814 0.567 1.550", "Si -0.160 1.623 2.649", "F -1.908 -0.836 -0.048", "O 2.509 -0.833 -0.372", "O 0.786 -1.790 1.602", "O 0.476 -1.617 -2.076", "O -0.078 -3.642 -0.236", "H 1.109 2.609 -1.336", "H -0.911 3.086 -2.593", "H 0.617 1.379 -3.352", "H 0.953 2.401 2.055", "H -1.188 2.542 3.190", "H 0.371 0.788 3.752", "H 1.846 -1.068 -1.068", "H 2.538 0.136 -0.369", "H 1.473 -1.430 0.994", "H 0.110 -1.082 1.621", "H -0.116 -0.877 -1.826", "H 0.195 -2.370 -1.507", "H -1.020 -3.831 -0.110", "H 0.164 -3.033 0.508"], "saddle 2": ["F -1.984 -1.701 -0.807", "Si -0.934 -0.432 -1.014", "F -0.337 -1.249 -2.371", "O -1.863 0.705 -1.784", "Si -1.837 2.337 -1.941", "O 0.592 0.294 -0.804", "Si 1.916 0.294 -1.790", "F -1.278 -0.004 0.595", "O 1.103 -1.355 2.767", "O -1.704 -1.404 2.906", "O 1.235 1.224 1.727", "O 0.623 -2.524 0.277", "H -1.805 3.002 -0.614", "H -3.066 2.745 -2.662", "H -0.649 2.776 -2.717", "H 2.890 1.227 -1.170", "H 2.540 -1.050 -1.873", "H 1.596 0.777 -3.154", "H 1.231 -0.422 2.476", "H 0.147 -1.400 2.991", "H -1.684 -0.897 2.068", "H -2.129 -0.813 3.545", "H 0.871 -2.126 1.144", "H 2.122 1.596 1.607", "H 0.951 0.946 0.824", "H 1.451 -2.546 -0.225"], "intermediate 2": ["F -0.516 -2.069 -1.970", "Si 0.073 -1.305 -0.573", "F 0.029 -2.790 0.284", "O -1.492 -0.878 0.026", "Si -2.620 -1.624 0.924", "O 0.191 0.260 -1.369", "Si -1.009 1.356 -1.561", "F 1.684 -1.626 -1.000", "O 2.677 1.150 -1.890", "O 3.140 0.754 0.757", "O -0.646 1.203 2.455", "O 0.823 -0.538 1.025", "H -3.102 -2.891 0.309", "H -2.146 -1.939 2.300", "H -3.787 -0.710 1.049", "H -2.201 0.819 -2.266", "H -0.443 2.442 -2.410", "H -1.454 1.992 -0.293", "H 1.709 -0.083 0.922", "H -1.302 1.619 1.872", "H 3.904 0.168 0.872", "H 3.106 0.953 -0.215", "H 2.574 2.079 -2.144", "H -1.172 0.761 3.140", "H 1.749 0.809 -1.763", "H 0.232 0.090 1.521"], "saddle 3": ["F -1.173 -0.312 2.455", "Si -0.230 -0.166 1.020", "F -1.062 -1.531 0.357", "O 0.588 1.252 1.630", "Si 0.987 1.807 3.099", "O 0.782 -0.074 -0.464", "Si 2.115 0.872 -0.608", "F 0.914 -1.237 1.719", "O -2.294 0.379 -2.042", "O -0.858 -3.307 -1.631", "O -0.321 -0.867 -2.653", "O -1.511 0.847 0.274", "H -0.174 2.410 3.814", "H 1.561 0.759 3.987", "H 2.012 2.874 2.938", "H 3.139 0.642 0.442", "H 2.736 0.495 -1.911", "H 1.820 2.326 -0.688", "H -0.499 -1.832 -2.492", "H -2.003 0.594 -1.039", "H -0.083 -3.882 -1.537", "H -0.891 -2.779 -0.801", "H 0.195 -0.583 -1.818", "H -1.363 -0.283 -2.434", "H -3.084 -0.184 -1.996", "H -1.304 1.785 0.380"], "intermediate 3": ["F -1.308 -0.301 2.495", "Si -0.403 -0.156 1.071", "F -1.221 -1.452 0.310", "O 0.563 1.172 1.623", "Si 1.123 1.699 3.055", "O 0.723 -0.051 -0.516", "Si 2.051 0.979 -0.609", "F 0.731 -1.286 1.658", "O -2.442 0.494 -2.175", "O -0.726 -3.398 -1.496", "O -0.209 -0.954 -2.716", "O -1.553 0.909 0.302", "H 0.049 2.329 3.870", "H 1.732 0.612 3.868", "H 2.167 2.724 2.796", "H 3.043 0.663 0.435", "H 2.640 0.669 -1.937", "H 1.666 2.405 -0.596", "H -0.387 -1.894 -2.481", "H -2.147 0.655 -1.231", "H 0.082 -3.897 -1.300", "H -0.856 -2.809 -0.723", "H 0.364 -0.440 -1.402", "H -1.089 -0.500 -2.656", "H -3.266 -0.009 -2.101", "H -1.327 1.836 0.455"], "saddle 4": ["F 1.077 -0.967 0.043", "Si -0.603 -1.180 0.108", "F -2.252 -0.982 -0.197", "O -0.664 -2.485 1.159", "Si -0.712 -2.616 2.789", "O -0.558 0.642 -1.583", "Si -1.977 1.381 -2.012", "F -0.490 -2.053 -1.313", "O 1.615 2.145 -1.281", "O 3.093 -0.212 -1.625", "O 1.170 2.110 1.425", "O -0.645 0.145 1.201", "H -1.914 -1.954 3.360", "H -0.765 -4.060 3.125", "H 0.494 -2.026 3.425", "H -2.813 0.409 -2.750", "H -1.670 2.535 -2.897", "H -2.722 1.887 -0.833", "H 1.901 1.781 1.969", "H 1.572 2.200 -0.294", "H 2.374 -0.618 -1.098", "H 2.986 -0.577 -2.516", "H 0.251 1.226 -1.485", "H 0.521 1.356 1.378", "H 2.268 1.433 -1.462", "H -1.538 0.479 1.362"], "the products' complex": ["F -0.064 2.130 1.987", "Si -1.103 0.935 1.353", "F -2.214 -0.257 0.767", "O -1.007 1.583 -0.172", "Si -0.528 3.022 -0.810", "O 2.063 -0.729 0.250", "Si 2.681 0.410 -0.780", "F -2.290 1.469 2.353", "O -0.595 -2.913 1.721", "O -1.658 -1.332 -1.688", "O 0.496 -2.838 -0.799", "O -0.046 -0.248 1.856", "H 0.916 3.278 -0.600", "H -0.797 2.962 -2.267", "H -1.307 4.139 -0.218", "H 3.849 -0.220 -1.438", "H 1.687 0.798 -1.812", "H 3.106 1.624 -0.041", "H 1.339 -0.477 0.885", "H -0.237 -2.316 -1.204", "H -1.896 -0.901 -0.839", "H -1.392 -0.600 -2.266", "H -1.531 -3.158 1.664", "H 1.140 -2.157 -0.510", "H -0.245 -3.019 0.800", "H -0.368 -1.185 1.809"], "saddle 5": ["F 0.397 2.502 0.940", "Si 0.981 1.244 -0.066", "F 2.028 2.329 -0.863", "O -0.271 0.143 0.756", "Si -1.177 0.509 2.090", "O 2.166 0.826 1.130", "Si 3.215 -0.409 1.229", "F -0.266 1.677 -1.219", "O -2.765 0.810 -1.529", "O -2.424 -1.860 -1.852", "O -0.213 -1.933 -0.440", "O 1.452 -0.105 -1.109", "H -1.904 -0.740 2.438", "H -0.339 0.903 3.246", "H -2.178 1.567 1.814", "H 2.556 -1.744 1.199", "H 3.925 -0.299 2.534", "H 4.255 -0.393 0.164", "H -0.352 -0.990 0.229", "H 0.517 -1.473 -0.961", "H -2.610 -0.886 -1.772", "H -2.325 -2.026 -2.802", "H -1.853 1.137 -1.340", "H -1.026 -1.972 -1.037", "H -3.283 1.030 -0.741", "H 1.495 0.157 -2.038"], "intermediate 4": ["F -0.165 2.046 1.482", "Si 0.033 1.498 -0.137", "F 0.915 2.882 -0.540", "O -1.054 -0.014 0.502", "Si -1.936 -0.044 1.931", "O 1.460 0.594 0.344", "Si 2.368 0.749 1.700", "F -1.439 2.241 -0.528", "O 1.813 -1.925 -0.696", "O -1.696 -0.734 -3.012", "O -0.901 -2.202 -0.811", "O 0.062 0.798 -1.718", "H -2.743 -1.286 1.858", "H -1.053 -0.107 3.113", "H -2.830 1.128 1.998", "H 1.687 0.219 2.908", "H 2.771 2.154 1.963", "H 3.603 -0.053 1.490", "H -0.993 -0.896 -0.029", "H 0.084 -2.236 -0.896", "H -1.109 -0.070 -2.554", "H -2.599 -0.402 -2.894", "H 2.315 -1.846 -1.521", "H -1.229 -1.869 -1.679", "H 1.729 -1.001 -0.354", "H 0.907 0.376 -1.922"], "intermediate 5": ["F -0.465 2.203 0.576", "Si -0.872 0.565 0.384", "F -1.274 -1.127 0.173", "O -0.505 0.662 -1.257", "Si -0.764 -0.419 -2.484", "O -2.432 0.872 0.884", "Si -3.772 -0.068 1.052", "F 3.680 -1.224 0.467", "O 1.921 1.997 -1.658", "O 2.786 0.975 0.706", "O 1.412 -2.392 1.558", "O 0.337 0.157 1.465", "H 0.074 -1.633 -2.340", "H -2.192 -0.800 -2.580", "H -0.370 0.279 -3.732", "H -4.188 -0.673 -0.237", "H -4.860 0.823 1.527", "H -3.574 -1.143 2.056", "H 0.547 -0.803 1.540", "H 2.275 -2.091 1.204", "H 2.593 1.391 -0.176", "H 1.882 0.777 1.076", "H 1.003 1.661 -1.544", "H 1.606 -2.710 2.453", "H 1.839 2.962 -1.654", "H 3.313 -0.240 0.541"]}, "run_times": ["search by a learned potential (OrbMol-v2) plus a model of solvation (26 atoms): 731 s on 32 vCPUs (Intel Xeon).", "convergence of saddles, with the descents to their ends, by B3LYP-D4 in C-PCM water, in PySCF, 11 runs (26 atoms): 230 to 1,199 s each on 8 vCPUs (AMD EPYC).", "relaxation of the lowest candidates by B3LYP-D4 in C-PCM water, in PySCF, 8 runs (26 atoms): 84 to 831 s each on 8 vCPUs (AMD EPYC, Intel Xeon).", "vibrations by B3LYP-D4 in C-PCM water, in PySCF, 13 runs (13 to 26 atoms): 110 to 1,212 s each on 16 vCPUs (AMD EPYC, Intel Xeon).", "def2-TZVPD single points in PySCF, in four functionals in SMD water, and in ωB97M-V also in C-PCM and a vacuum, 20 runs (2 to 26 atoms): 11 to 1,376 s each on 4 vCPUs (AMD EPYC, Intel Xeon).", "search by a learned potential (OrbMol-v2) plus a model of solvation, 2 runs (13 atoms): 125 to 417 s each on 16 vCPUs (AMD EPYC).", "relaxation of the lowest candidates by B3LYP-D4 in C-PCM water, in PySCF, 5 runs (2 to 13 atoms): 12 to 272 s each on 4 vCPUs (AMD EPYC).", "vibrations by B3LYP-D4 in C-PCM water, in PySCF, 4 runs (2 to 13 atoms): 7 to 176 s each on 4 vCPUs (AMD EPYC).", "search by a learned potential (OrbMol-v2) plus a model of solvation, 3 runs (2 to 9 atoms): 11 to 175 s each on 4 vCPUs (AMD EPYC)."]}